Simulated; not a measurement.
{"formula": "La2MgGeO6", "space_group": "R-3", "property": "lattice thermal conductivity", "of": {"temperature_K": 300}, "method": {"name": "the phonons' Boltzmann equation with three-phonon, four-phonon and isotope scattering, and wave-like tunnelling between branches, on forces from r²SCAN", "program": "The DFT code, phono3py 4.13 and FourPhonon 1.3, with our own scripts for the force constants", "known_error": "In our test of r²SCAN near 300 K on 44 crystals that are bonded in three dimensions, it lay typically 13% above single crystals' measured values and 50% above polycrystals', and one in ten was off by a factor of 2."}, "notes": ["The conductivity is a mean over directions, for the perfect lattice as it is at 0 K, whether or not that survives to this temperature.", "The force constants were fitted to the forces in 142 randomly displaced supercells, with Born charges found by perturbation theory with r²SCAN.", "The strongest bonds set the cubic forces' share, which says little of a loosely held atom.", "The carriers' medians are weighted by the heat that each mode carries, and that of the free path needn't be the product of the other two. These medians follow whichever modes still carry the heat, so more scattering can raise them.", "Branches are counted from the lowest at each wavevector.", "The phonons' mesh has 1,215 wavevectors, and a listed mode's share of the heat is that of all its equivalent wavevectors together. The modes nearest Γ also stand for the longer waves that the mesh misses, so their shares, and those of the lowest frequencies, depend on the mesh. The four-phonon rates are sampled at random, so the lifetime and share of a mode that is scattered mostly that way can be far off.", "Tunnelling between branches is in the conductivity, and is left out of the shares of the heat and of the medians.", "The grains' walls are taken to scatter every phonon. The values by axis within one grain have the bulk crystal's tunnelling.", "Wavevectors q are in the reciprocal axes of the conventional cell.", "The remaining notes are on the crystal's structure and ground state.", "The gap in r²SCAN is typically 20 to 30% too narrow, by our tests."], "structure": {"cell": {"a": 5.521, "c": 13.334}, "sites": [["La", "6c", 0, 0, 0.2506], ["Mg", "3a", 0, 0, 0], ["Ge", "3b", 0, 0, 0.5], ["O", "18f", 0.0148, 0.4494, 0.2477]], "relaxed_in": "r²SCAN", "starting_structure": "a measured one from the Crystallography Open Database"}, "values": {"conductivity_W_per_m_K": 3.0, "conductivity_by_axis_W_per_m_K": {"a": 2.6, "b": 2.6, "c": 3.6}, "isotopically_pure_conductivity_W_per_m_K": 3.0, "conductivity_in_100_nm_grains_W_per_m_K": 2.6, "conductivity_by_axis_within_one_100_nm_grain_W_per_m_K": {"a": 2.3, "b": 2.3, "c": 3.1}, "frequency_below_which_heat_is_carried_in_100_nm_grains_cm-1": {"50%": 97, "90%": 492}, "percent_of_heat_by_the_lowest_three_branches_in_100_nm_grains": 51, "lattice_thermal_diffusivity_mm2_per_s": 1.1, "isochoric_heat_capacity_MJ_per_m3_K": 2.76, "heat_carriers": {"median_free_path_nm": 5.6, "median_speed_km_per_s": 2.6, "median_lifetime_ps": 2.3, "percent_of_heat_capacity_that_carries_half_the_heat": 2.5}, "frequency_below_which_heat_is_carried_cm-1": {"50%": 84, "90%": 431}, "percent_of_heat_by_frequency_cm-1": {"0 to 100": 58, "100 to 200": 18, "200 to 300": 6, "300 to 400": 7, "400 to 500": 4, "500 to 600": 7, "over 600": 1}, "percent_of_heat_by_branch": {"1": 18, "2": 28, "3": 10, "4": 4, "5": 3, "6": 3, "7 to 30": 33}, "modes_that_carry_the_most_heat": [{"branch": 2, "at": "q = (1/9, 0, 0)", "equivalent_wavevectors": 6, "frequency_cm-1": 29, "speed_km_per_s": 3.6, "lifetime_ps": 25, "percent_of_heat": 4.7}, {"branch": 2, "at": "q = (1/9, 0, 1/5)", "equivalent_wavevectors": 6, "frequency_cm-1": 34, "speed_km_per_s": 3.5, "lifetime_ps": 16, "percent_of_heat": 2.3}, {"branch": 3, "at": "q = (0, 0, 1/5)", "equivalent_wavevectors": 2, "frequency_cm-1": 34, "speed_km_per_s": 6.8, "lifetime_ps": 17, "percent_of_heat": 2.2}, {"branch": 1, "at": "q = (1/9, 0, 1/5)", "equivalent_wavevectors": 6, "frequency_cm-1": 32, "speed_km_per_s": 3.5, "lifetime_ps": 13, "percent_of_heat": 1.8}, {"branch": 2, "at": "q = (0, 1/9, 1/5)", "equivalent_wavevectors": 6, "frequency_cm-1": 35, "speed_km_per_s": 3.4, "lifetime_ps": 12, "percent_of_heat": 1.6}, {"branch": 1, "at": "q = (1/9, 0, 0)", "equivalent_wavevectors": 6, "frequency_cm-1": 27, "speed_km_per_s": 3.7, "lifetime_ps": 8.0, "percent_of_heat": 1.5}, {"branch": 1, "at": "q = (1/9, 0, 2/5)", "equivalent_wavevectors": 6, "frequency_cm-1": 44, "speed_km_per_s": 3.4, "lifetime_ps": 13, "percent_of_heat": 1.3}, {"branch": 3, "at": "q = (1/9, 0, 1/5)", "equivalent_wavevectors": 6, "frequency_cm-1": 59, "speed_km_per_s": 5.8, "lifetime_ps": 3.2, "percent_of_heat": 1.2}], "heat_capacity_weighted_anharmonic_linewidth_percent_of_frequency": 3.0, "cubic_forces_at_classical_thermal_displacements_percent_of_harmonic": 13, "four_phonon_percent_of_heat_carrying_phonons_scattering": 15, "tunnelling_percent_of_conductivity": 13}, "ground_state": {"method": "r²SCAN", "program": "dft", "energy_above_hull_meV_per_atom": 0, "magnetic_order": "none"}, "notes_on_the_results": {"notes": ["The conductivity would be 19% higher without four-phonon scattering, and 2% lower in the relaxation-time approximation.", "Our own correction for the longest sound waves, which phono3py's mesh samples poorly, gives 7% of the conductivity.", "Tunnelling isn't calculated again for the mean values without four-phonon scattering, with one isotope of each element and in grains, but is held at 0.39 W/(m K).", "By the fitted force constants, the lowest optical mode at Γ is 47 cm⁻¹, with 86% of its kinetic energy on O and 14% on La; and the lowest mode of the waves that double the cell, at q = (0, 1/2, 1), is 67 cm⁻¹, with 72% of its kinetic energy on La and 28% on O.", "A separate calculation of its harmonic spectrum, by frozen waves, found no imaginary mode at its own wavevectors.", "The remaining notes are on the crystal's structure and ground state.", "The crystal's relaxation began in space group R3 with 10 atoms in the primitive cell, and ended within 0.03 Å of the higher symmetry of space group R-3."]}, "run_times": {"this_property": ["Drawing of randomly displaced supercells: 2 s on 4 vCPUs (AMD EPYC).", "r²SCAN single point, 144 runs: from 14 s (30 atoms, 9 k-points) to 39 s (50 atoms, 9 k-points) on 4 vCPUs (AMD EPYC), summing to 56 min.", "r²SCAN single point, 2 runs (50 atoms, 16 k-points): 13 to 15 s each on 16 vCPUs (AMD EPYC).", "r²SCAN DFPT permittivity and Born charges with their ground state (10 atoms, 80 k-points, further k-points of its own for the field's response): 9 s on 16 vCPUs (AMD EPYC).", "phono3py and FourPhonon, phonon Boltzmann transport with three-phonon scattering and randomly sampled four-phonon processes, after a fit of force constants to given forces (10 atoms, 1,215 three-phonon q-points): 4.4 min on 16 vCPUs (AMD EPYC).", "Together these used 5.1 vCPU-hours."]}}